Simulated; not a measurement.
{"formula": "SrLu2O4", "space_group": "Pnma", "property": "point defect", "of": {"defect": "F on O's site", "site": ["O", "4c", 0.4816, 0.25, 0.2832]}, "method": {"name": "HSE06 supercell at one k-point, with the atoms held where r²SCAN left them after a search in PBEsol, and corrected for its size", "program": "VASP 6.6.1, with our DFT code for the band gap and the permittivities, and pydefect 0.10.1 for the correction"}, "notes": ["Only the nearest neighbours are listed, so longer bonds may be left out.", "The remaining notes are on the crystal's structure and ground state.", "The gap in r²SCAN is typically 20 to 30% too narrow, by our tests."], "caution": "Some of these results are doubtful; see the notes after them.", "structure": {"cell": {"a": 9.965, "b": 3.331, "c": 11.73}, "sites": [["Sr", "4c", 0.2462, 0.25, 0.1508], ["Lu", "4c", 0.0739, 0.25, 0.3883], ["Lu", "4c", 0.0786, 0.25, 0.8912], ["O", "4c", 0.0757, 0.25, 0.5762], ["O", "4c", 0.2902, 0.25, 0.8306], ["O", "4c", 0.3776, 0.25, 0.521], ["O", "4c", 0.4816, 0.25, 0.2832]], "relaxed_in": "r²SCAN", "starting_structure": "a calculated one from the Open Quantum Materials Database"}, "values": {"host_band_gap_eV": 5.3, "stable_charges": [1, 0], "transition_levels": [{"charges": "+1/0", "above_valence_band_eV": 5.27, "below_conduction_band_eV": 0.03, "kind": "shallow donor"}]}, "ground_state": {"method": "r²SCAN", "program": "our DFT code", "energy_above_hull_meV_per_atom": 0, "magnetic_order": "none"}, "notes_on_the_results": {"notes": ["Charges from +1 to −1 were calculated, in a supercell of 84 atoms whose images lie 10.0 Å apart. There, at one mean-value k-point, away from Γ, VASP relaxed twelve defect structures with PBEsol, and then, with r²SCAN, the best at each charge that the defect held. A relaxation stops, often at its first step in the second functional, once it is predicted to gain under 4 meV more in the first or 8 meV in the second, and that gain is counted. One that runs out of steps may have up to 50 meV left. The size correction (after Kumagai and Oba) uses a static permittivity of 15.9 to 17.7 by axis. Of three sites it is on the one that is lowest at a charge of +1, by 0.06 and 0.32 eV in PBEsol. Its other charges were started only there, and on another site its levels may differ. Of the four sites that O has, only three were calculated.", "VASP then ran HSE06 on two of the defect's structures and on the perfect cell, with the atoms held. Those are the states that were stable in r²SCAN or might become so, and the hybrid hasn't tested any other charge. The valence-band top is the perfect cell's highest level, moved by r²SCAN's step from its k-point to the true top, and the gap of 5.3 eV is HSE06's by our DFT code.", "As the Fermi level rises through the gap, the defect's charge goes from +1 to 0. (+1/0) is shallow: no deeper state of its electron was found, and a hydrogen-like model with a calculated band mass of 0.69 free-electron masses binds it by roughly 0.032 eV. No negative state was found to be stable in the gap.", "Counting from the valence-band top, the study from r²SCAN's energies, in the same gap, has (+1/0) shallow, about 0.032 eV from the conduction-band bottom by a hydrogen-like model.", "At a charge of +1, it has 3 Lu at 2.31 to 2.36 Å and 2 Sr at 2.80 to 2.88 Å, where O had 3 Lu at 2.18 to 2.21 Å and 2 Sr at 2.75 to 2.81 Å.", "In HSE06 some of the charge is in a band at a charge of 0, so that state is left out.", "At a charge of −1 the extra electrons spread widely from each of the search's usual starting structures that settled in PBEsol, whose conduction band lies too low. So four distorted starting structures were relaxed again at a k-point where that band lies 0.85 eV higher. None gave a settled structure with those electrons localised in the gap. A DX centre isn't ruled out.", "These further numbers aren't settled. A state at a charge of 0 isn't counted, since some of the charge is in a band. If it is counted, then by HSE06's own states, at +1 and 0, (+1/0) lies 0.09 eV inside the conduction band. The energy of so spread an electron depends on the cell. At its one k-point, the perfect crystal's lowest empty level lies 0.34 eV above the conduction-band bottom, and the electron gains up to 0.11 eV by exchange with itself.", "A shallow level's depth isn't the hybrid's own, since the model takes its mass and permittivity from the study in r²SCAN. HSE06 often makes so wide a gap too narrow, by a few tenths of an eV or, in the widest, by over 2 eV, so levels may lie further from one edge or both than is given, and one just inside the true gap may be missed.", "The remaining notes are on the crystal's structure and ground state.", "Learned potentials relaxed some other structures of this formula and put them higher, and DFT didn't calculate them, so one may still be lower."], "on_the_method": {"known_error": "Twenty donors' levels were 0.13 eV from measured ones on average, but the eight deeper than 0.1 eV were 0.3 off and the worst 1.2."}}, "run_times": {"this_property": ["Our DFT code, r²SCAN single point (28 atoms, 24 k-points): 17 s on 4 vCPUs (AMD EPYC).", "Our DFT code, HSE06 single point (28 atoms, 12 k-points): 86 s on 16 vCPUs (AMD EPYC).", "Our DFT code, r²SCAN single point with band energies (28 atoms, 48 k-points, bands at 4 k-points): 30 s on 4 vCPUs (AMD EPYC).", "Our DFT code, r²SCAN DFPT Γ-point phonons, permittivity and Born charges with their ground state (28 atoms, 24 k-points, further k-points of its own for the field's response): 2.2 min on 16 vCPUs (AMD EPYC).", "pydefect, finite-size charge corrections, 14 runs: 2 to 4 s each on 4 vCPUs, summing to 35 s.", "Its runs, timed or not, include those on the perfect crystal, and the semilocal search for the defect's structures."]}}